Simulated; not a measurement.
{"series": "Exchange of hydroxide, oxide or water for C₂H₅NO₂, to give M(IV) with 1 × glycinate, at a net charge of −1", "what_changes": "the element M", "about": "These values are gathered from the members' own records, and the series may have further members that aren't given here. A pair of members is compared in the methods that have both. The methods disagree on it if two put it in opposite orders, each by more than any stated margin, and it's otherwise too close to tell if one is within that margin. Signs are counted likewise. A percentage is null where the mean size is within the margin. Agreement between methods doesn't show that they're right.", "quantities": [{"quantity": "log₁₀ K of exchange, with 12 outer waters", "methods_and_checks": ["Single points in def2-TZVPD and SMD water, with any CCSD(T) in a local approximation (DLPNO) and near its basis limit, on B3LYP-D4's structures and vibrations of the lowest forms that a learned potential proposed, at 25 °C. Any CCSD(T) has ωB97M-V's outer waters. All methods share their arrangements, which scatter by about 6 kJ/mol a solute, so small differences between members may be chance. We found too few measured constants of this sort to check it. As a rough guide, this is the check of our binding constants. Against 553 binding constants that were measured, or follow from measured constants, ωB97M-V's values with 12 outer waters were 2.5 powers of ten off on average (50% of their mean size), with a mean error of +1.8."], "members": [{"member": "Si", "note": "[SiO(OH)₃]⁻ + C₂H₅NO₂ ⇌ [Si(C₂H₄NO₂)(OH)₄]⁻.", "ωB97M-V": -7.0, "PBE0-D3(BJ)": -8.3, "r²SCAN-D4": -9.3, "CCSD(T)": -7.4}, {"member": "Ge", "note": "[Ge(OH)₅]⁻ + C₂H₅NO₂ ⇌ [Ge(C₂H₄NO₂)(OH)₄]⁻ + H₂O.", "ωB97M-V": 5.3, "PBE0-D3(BJ)": 4.1, "r²SCAN-D4": 4.6, "CCSD(T)": 3.5}], "agreement": {"margin": 0.5, "all methods": {"on_each_member's_sign": {"agree": 2, "disagree": 0}, "on_each_pair's_order": {"agree": 1, "disagree": 0}}, "PBE0-D3(BJ) against ωB97M-V": {"on_each_member's_sign": {"agree": 2, "disagree": 0}, "on_each_pair's_order": {"agree": 1, "disagree": 0}, "mean_difference": -1.25, "mean_absolute_difference_as_percent_of_the_mean_size": 20.3, "mean_absolute_difference_in_changes_between_members_as_percent_of_their_mean_size": 0.8}, "r²SCAN-D4 against ωB97M-V": {"on_each_member's_sign": {"agree": 2, "disagree": 0}, "on_each_pair's_order": {"agree": 1, "disagree": 0}, "mean_difference": -1.5, "mean_absolute_difference_as_percent_of_the_mean_size": 24.4, "mean_absolute_difference_in_changes_between_members_as_percent_of_their_mean_size": 13.0}, "CCSD(T) against ωB97M-V": {"on_each_member's_sign": {"agree": 2, "disagree": 0}, "on_each_pair's_order": {"agree": 1, "disagree": 0}, "mean_difference": -1.1, "mean_absolute_difference_as_percent_of_the_mean_size": 17.9, "mean_absolute_difference_in_changes_between_members_as_percent_of_their_mean_size": 11.4}}}, {"quantity": "log₁₀ K of exchange, with no outer waters", "methods_and_checks": ["Single points in def2-TZVPD and SMD water, with any CCSD(T) in a local approximation (DLPNO) and near its basis limit, on B3LYP-D4's structures and vibrations of the lowest forms that a learned potential proposed, at 25 °C. Each species' form was chosen by ωB97M-V, allowing for outer waters, and so needn't be its lowest without them, or in another method. We found too few measured constants of this sort to check it. As a rough guide, this is the check of our binding constants. Against 553 binding constants that were measured, or follow from measured constants, ωB97M-V's values with no outer waters were 9.3 powers of ten off on average (185% of their mean size), with a mean error of +9.3."], "members": [{"member": "Si", "note": "[SiO(OH)₃]⁻ + C₂H₅NO₂ ⇌ [Si(C₂H₄NO₂)(OH)₄]⁻.", "ωB97M-V": -1.0, "PBE0-D3(BJ)": -0.8, "r²SCAN-D4": -0.9, "LC-ωPBE-D3(BJ)": -1.0, "CCSD(T)": -1.3}, {"member": "Ge", "note": "[Ge(OH)₅]⁻ + C₂H₅NO₂ ⇌ [Ge(C₂H₄NO₂)(OH)₄]⁻ + H₂O.", "ωB97M-V": 4.2, "PBE0-D3(BJ)": 3.5, "r²SCAN-D4": 3.4, "LC-ωPBE-D3(BJ)": 3.9, "CCSD(T)": 2.5}], "agreement": {"margin": 0.5, "all methods": {"on_each_member's_sign": {"agree": 2, "disagree": 0}, "on_each_pair's_order": {"agree": 1, "disagree": 0}}, "PBE0-D3(BJ) against ωB97M-V": {"on_each_member's_sign": {"agree": 2, "disagree": 0}, "on_each_pair's_order": {"agree": 1, "disagree": 0}, "mean_difference": -0.25, "mean_absolute_difference_as_percent_of_the_mean_size": 17.3, "mean_absolute_difference_in_changes_between_members_as_percent_of_their_mean_size": 17.3}, "r²SCAN-D4 against ωB97M-V": {"on_each_member's_sign": {"agree": 2, "disagree": 0}, "on_each_pair's_order": {"agree": 1, "disagree": 0}, "mean_difference": -0.35, "mean_absolute_difference_as_percent_of_the_mean_size": 17.3, "mean_absolute_difference_in_changes_between_members_as_percent_of_their_mean_size": 17.3}, "LC-ωPBE-D3(BJ) against ωB97M-V": {"on_each_member's_sign": {"agree": 2, "disagree": 0}, "on_each_pair's_order": {"agree": 1, "disagree": 0}, "mean_difference": -0.15, "mean_absolute_difference_as_percent_of_the_mean_size": 5.8, "mean_absolute_difference_in_changes_between_members_as_percent_of_their_mean_size": 5.8}, "CCSD(T) against ωB97M-V": {"on_each_member's_sign": {"agree": 2, "disagree": 0}, "on_each_pair's_order": {"agree": 1, "disagree": 0}, "mean_difference": -1.0, "mean_absolute_difference_as_percent_of_the_mean_size": 38.5, "mean_absolute_difference_in_changes_between_members_as_percent_of_their_mean_size": 26.9}}}, {"quantity": "the product's shortest bond from the centre to that ligand, in Å", "methods_and_checks": ["B3LYP-D4 in C-PCM water, with no outer waters. Each species' form was chosen by ωB97M-V, allowing for outer waters, and so needn't be its lowest without them, or in another method."], "members": [{"member": "Si", "note": "In [Si(C₂H₄NO₂)(OH)₄]⁻.", "B3LYP-D4": 2.066}, {"member": "Ge", "note": "In [Ge(C₂H₄NO₂)(OH)₄]⁻.", "B3LYP-D4": 2.033}]}]}